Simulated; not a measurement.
{"formula": "Co2NbSe3", "space_group": "P2_1/m", "property": "band gap", "method": {"name": "HSE06, without phonons or spin–orbit coupling", "program": "dft", "known_error": "In our tests on 44 magnetic insulators of 3d metals, HSE06 missed the measured gap, mostly an edge of absorption, by 0.7 eV on average, and was usually too wide."}, "notes": ["Whether the gap is direct is judged in the zone of the magnetic cell, which is twice as large as the crystal's primitive cell and folds its bands.", "HSE06 can open a false gap in a magnetic chalcogenide, pnictide or intermetallic compound of V, Cr, Fe, Co or Ni that is really a metal, or make a real gap far too wide: in one of our tests three times the measured one.", "The remaining notes are on the crystal's structure and ground state.", "r²SCAN+rVV10 can give a metal moments that are too large, or that the real one lacks, and can choose the wrong order.", "r²SCAN puts the magnetic metals Cr, Fe and Co too low in energy beside many of their compounds, so this crystal's energy above the hull may be too high."], "caution": "Some of these results are doubtful; see the notes after them.", "values": {"band_gap_eV": 0.16, "gap_type": "indirect, but nearly direct", "least_direct_gap_eV": 0.18}, "structure": {"cell": {"a": 6.967, "b": 3.623, "c": 9.639, "beta": 102.9}, "sites": [["Co", "2e", 0.0446, 0.25, 0.4282], ["Co", "2e", 0.6112, 0.25, 0.0844], ["Nb", "2e", 0.2089, 0.25, 0.7004], ["Se", "2e", 0.5657, 0.25, 0.8288], ["Se", "2e", 0.7278, 0.25, 0.4954], ["Se", "2e", 0.9612, 0.25, 0.1715]], "relaxed_in": "r²SCAN+rVV10", "starting_structure": "a calculated one from the Alexandria database"}, "ground_state": {"method": "r²SCAN+rVV10", "program": "dft", "energy_above_hull_meV_per_atom": 91, "band_gap_eV": 0.0, "magnetic_order": "antiferromagnetic", "kind_of_order_is_decided_in_this_method": false}, "notes_on_the_results": {"notes": ["HSE06's state is the lower of two that were found with the d or f orbitals filled differently, by 4 meV per atom.", "The remaining notes are on the crystal's structure and ground state.", "The magnetic order is undecided, since the lowest states are too close to rank with confidence.", "Against the structure on which the magnetic orders were first compared, the lowest one's relaxation strains the crystal by up to 1.7% and shifts atoms by up to 0.15 Å.", "The ground state's bands, in r²SCAN+rVV10, touch or overlap only slightly, and that functional can close a real gap."]}, "run_times": {"this_property": ["HSE06 single point with band energies, 5 runs (24 atoms, 36 k-points, spin-polarised): from 2.3 min (bands at 9 k-points) to 4.8 min (bands at 17 k-points) on 32 vCPUs, summing to 16 min.", "PBEsol+U single point, 8 runs (24 atoms, 6 k-points, spin-polarised): 15 to 84 s each on 4 vCPUs (AMD EPYC), summing to 6.2 min.", "PBEsol+U search for the lowest filling of the orbitals (24 atoms, 6 k-points, spin-polarised, light settings): 9.8 min on 4 vCPUs (AMD EPYC).", "Together these used 9.5 vCPU-hours."]}}